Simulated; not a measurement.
{"subject": "Diffusion of B as an interstitial, or on a site beside an interstitial Si atom, at charge +1, along the Σ9 (221)[1-10] symmetric tilt boundary of Si (diamond)", "series": ["Interstitials diffusing along the Σ9 (221)[1-10] symmetric tilt boundary of Si (diamond), in which the moving element or its charge changes", "Diffusion of B as an interstitial, or on a site beside an interstitial Si atom, at charge +1, along grain boundaries of Si (diamond), in which the boundary changes"], "method": "Plane-wave PAW r²SCAN, at a cutoff of 300 eV, with no spin–orbit coupling, zero-point energy, tunnelling or entropy. The periodic cell has 204 sites and one defect, 11.5 Å from its images. Its size is fixed, as are the atoms at its second boundary, 15.5 Å away. The perfect crystal's cell has 216 sites, and meshes that are about as dense. A learned potential proposed the defect's forms and the hops between them, some of several atoms at once, within about 4.5 Å of the boundary. An optimiser of ours then relaxed on r²SCAN's forces the forms that might be lowest, and the forms and saddles of the lowest routes, aiming at 0.03 eV/Å, on 4 k-points and with a Gaussian smearing of 0.01 eV. Those runs had no spin. Hops in which atoms pass from site to site in a ring round the cell were left out. Each relaxed hop was traced from end to end, in steps that move no atom by more than about 0.7 Å, so a short one may have no points but its ends and its top. No frequencies were calculated. Each energy is a single point on 4 k-points, with a search for lower electronic states, extrapolated from a smearing of 0.01 eV. In the hybrids that search is the program's lighter one. The other methods are such single points on r²SCAN's deciding structures, on 4 k-points, scaled to their own volume of Si: HSE06 (300 eV, lengths × 0.999), DD-PBE0 (300 eV, lengths × 1.0024) and PBEsol (300 eV, lengths × 0.9978). Lengths, charges and moments are r²SCAN's. DD-PBE0 is a dielectric-dependent hybrid, whose share of exact exchange, 0.085, is one over r²SCAN's electronic permittivity of the host. The cell's charge is fixed, on a uniform background, with no correction for its images. Levels are means over the k-points, counted from the perfect crystal's valence edge. One with little share near the defect is the host's. The cell's charge bends the bands, and so shifts them by tenths of an eV or more. A route is a chain of hops that carries B on without end, at least partly along the named direction, and its migration barrier is its highest point over that defect's lowest form. A guest and its vacancy or extra atom travel together, within about half the cell's width, so routes on which they part are left out. Each migration barrier counts from the lowest state in its own cell, so where the boundary binds the mover it can have a higher one than the crystal and still carry more.", "known_errors": "In random cases with a gap, a second search, twice as hard and on another potential, changed the easiest direction's value by 0.14 eV on average (10% of the mean value), and by over 0.1 eV in 2 of 12, and the other direction's by 0.05 eV on average (3% of the mean value), and by over 0.1 eV in 1 of 10. In tests, mostly of metals' grain boundaries, a new search in a cell of about twice the area changed the easiest direction's value by 0.15 eV on average (8% of the mean value), and by over 0.1 eV in 7 of 12, and the other direction's by 0.13 eV on average (6% of the mean value), and by over 0.1 eV in 3 of 11. One ordered boundary or interface at 0 K isn't a real one, which is more disordered and has many routes.", "lab_check": "Too few measurements could be compared to pass or fail our migration barriers in semiconductors. The mean error of r²SCAN was 1.39 eV for 5 activation energies of guests in polycrystalline Si, two of them of one guest (51% of their size, with 4 of ours too low). A dopant's measured one includes the cost of forming the defect that carries it, which a migration barrier doesn't. Counted instead from the dopant on its site, as we did only afterwards, As's two values are 30 and 33% too low.", "clean_boundary": {"method": "r²SCAN", "crystal": "diamond", "sigma": 9, "disorientation_deg": 38.94, "energy_J_m2": 0.226, "excess_volume_A": 0.08, "roomiest_hole_radius_A": 2.63, "roomiest_hole_radius_in_the_bulk_A": 2.36, "repeat_in_coincidence_cells": 1, "found_by": "A search of 747 trials on interatomic potentials, ranked by the learned PET-MAD, varied the grains' slide, the boundary's number of atoms and its repeat, at the crystal's composition. r²SCAN relaxed the lowest candidates, and this is the lowest of those that ended soundly, or the simplest that ties with it."}, "gap_of_the_perfect_crystal_eV": {"r²SCAN": 0.77, "HSE06": 1.13, "DD-PBE0": 0.99, "PBEsol": 0.47}, "in_the_perfect_crystal": [{"defect": "B as an interstitial, or on a site beside an interstitial Si atom", "searched": {"PET-MAD": {"starts": 104, "forms": 11, "paths": 162}, "r²SCAN": {"forms": 10, "paths": 4, "further_tops_looked_at": 15}}, "forms": [{"form": "A", "B": {"neighbours_A": {"Si": [2.02, 2.1, 2.25, 2.25, 2.25]}, "next_atom_beyond_those_A": 3.75, "Voronoi_volume_A3": 14.6, "from_the_nearest_Si_site_A": 0.05, "Bader_charge_e": -1.56}, "Si_atom_farthest_off_a_site": {"neighbours_A": {"B": [2.02]}, "next_atom_beyond_those_A": 2.51, "Voronoi_volume_A3": 14.7, "from_the_nearest_Si_site_A": 1.97}, "B_to_that_A": 2.02, "host_atoms_well_off_their_sites": 1, "levels": {"r²SCAN": {"highest_filled": {"eV": -0.17, "share_near_the_defect": 0.03}, "lowest_empty": {"eV": 0.86, "share_near_the_defect": 0.22}}, "HSE06": {"highest_filled": {"eV": -0.17, "share_near_the_defect": 0.04}, "lowest_empty": {"eV": 1.21, "share_near_the_defect": 0.22}}}, "over_the_lowest_form_eV": {"r²SCAN": 0.0}}, {"form": "B", "B": {"neighbours_A": {"Si": [1.86, 1.86]}, "next_atom_beyond_those_A": 3.12, "Voronoi_volume_A3": 21.3, "from_the_nearest_Si_site_A": 1.17, "Bader_charge_e": -1.3}, "levels": {"r²SCAN": {"highest_filled": {"eV": -0.17, "share_near_the_defect": 0.03}, "lowest_empty": {"eV": 0.77, "share_near_the_defect": 0.38}}}, "over_the_lowest_form_eV": {"r²SCAN": 0.65}}], "main_hops": [{"hop": 1, "between_forms": ["one that isn't listed", "A"], "atoms_that_move_A": [["Si", 1.64], ["B", 1.04]], "B_at_the_top": {"neighbours_A": {"Si": [1.9, 1.95, 2.08]}, "next_atom_beyond_those_A": 3.05, "Voronoi_volume_A3": 18.2, "Bader_charge_e": -1.8}, "levels": {"r²SCAN": {"highest_filled": {"eV": -0.17, "share_near_the_defect": 0.06}, "lowest_empty": {"eV": 0.41, "share_near_the_defect": 0.51}}}, "top_over_the_lowest_form_eV": {"r²SCAN": 0.67}}, {"hop": 2, "between_forms": ["B", "A"], "atoms_that_move_A": [["Si", 1.29], ["B", 1.13], ["Si", 0.89]], "B_at_the_top": {"neighbours_A": {"Si": [1.86, 1.93]}, "next_atom_beyond_those_A": 2.82, "Voronoi_volume_A3": 20.2, "Bader_charge_e": -1.34}, "levels": {"r²SCAN": {"highest_filled": {"eV": -0.17, "share_near_the_defect": 0.06}, "lowest_empty": {"eV": 0.83, "share_near_the_defect": 0.32}}, "HSE06": {"highest_filled": {"eV": -0.17, "share_near_the_defect": 0.06}, "lowest_empty": {"eV": 1.2, "share_near_the_defect": 0.3}}}, "top_over_its_two_ends_eV": {"r²SCAN": [0.09, 0.74]}, "top_over_the_lowest_form_eV": {"r²SCAN": 0.74}}], "lowest_route_in_any_direction": {"hops_in_a_repeat": 8, "repeat_A": 3.85, "highest_hop": 2, "migration_barrier_eV": {"r²SCAN": 0.74, "HSE06": 0.76, "DD-PBE0": 0.82, "PBEsol": 1.13}}}], "at_the_boundary": [{"defect": "B as an interstitial, or on a site beside an interstitial Si atom", "searched": {"PET-MAD": {"starts": 184, "forms": 95, "paths": 523}, "r²SCAN": {"forms": 42, "paths": 22, "further_tops_looked_at": 145}}, "forms": [{"form": "A", "B": {"height_A": 1.31, "neighbours_A": {"Si": [2.02, 2.06, 2.19, 2.19, 2.22]}, "next_atom_beyond_those_A": 3.58, "Voronoi_volume_A3": 13.3, "from_the_nearest_Si_site_A": 0.1}, "Si_atom_farthest_off_a_site": {"height_A": 0.2, "neighbours_A": {"B": [2.02]}, "next_atom_beyond_those_A": 2.6, "Voronoi_volume_A3": 18.4, "from_the_nearest_Si_site_A": 1.92}, "B_to_that_A": 2.02, "host_atoms_well_off_their_sites": 1, "levels": {"r²SCAN": {"highest_filled": {"eV": -0.26, "share_near_the_defect": 0.02}, "lowest_empty": {"eV": 0.69, "share_near_the_defect": 0.41}}, "HSE06": {"highest_filled": {"eV": -0.26, "share_near_the_defect": 0.02}, "lowest_empty": {"eV": 1.05, "share_near_the_defect": 0.42}}}, "over_the_lowest_form_eV": {"r²SCAN": 0.0}}, {"form": "B", "B": {"height_A": 2.15, "neighbours_A": {"Si": [2.02, 2.07, 2.2, 2.22, 2.3]}, "next_atom_beyond_those_A": 3.57, "Voronoi_volume_A3": 14.5, "from_the_nearest_Si_site_A": 0.12}, "Si_atom_farthest_off_a_site": {"height_A": 1.4, "neighbours_A": {"B": [2.02]}, "next_atom_beyond_those_A": 2.54, "Voronoi_volume_A3": 18.1, "from_the_nearest_Si_site_A": 1.91}, "B_to_that_A": 2.02, "host_atoms_well_off_their_sites": 1, "levels": {"r²SCAN": {"highest_filled": {"eV": -0.24, "share_near_the_defect": 0.01}, "lowest_empty": {"eV": 0.69, "share_near_the_defect": 0.4}}}, "over_the_lowest_form_eV": {"r²SCAN": 0.24}}, {"form": "C", "B": {"height_A": 0.32, "neighbours_A": {"Si": [2.03, 2.08, 2.14, 2.24, 2.37]}, "next_atom_beyond_those_A": 3.53, "Voronoi_volume_A3": 14.6, "from_the_nearest_Si_site_A": 0.09}, "Si_atom_farthest_off_a_site": {"height_A": 0.31, "neighbours_A": {"B": [2.03], "Si": [2.44, 2.55, 2.55, 2.56, 2.67]}, "next_atom_beyond_those_A": 3.05, "Voronoi_volume_A3": 17.5, "from_the_nearest_Si_site_A": 1.95}, "B_to_that_A": 2.03, "host_atoms_well_off_their_sites": 1, "levels": {"r²SCAN": {"highest_filled": {"eV": -0.25, "share_near_the_defect": 0.02}, "lowest_empty": {"eV": 0.76, "share_near_the_defect": 0.42}}}, "over_the_lowest_form_eV": {"r²SCAN": 0.24}}, {"form": "D", "B": {"height_A": 0.64, "neighbours_A": {"Si": [2.05, 2.1, 2.21, 2.21, 2.23]}, "next_atom_beyond_those_A": 3.4, "Voronoi_volume_A3": 14.3, "from_the_nearest_Si_site_A": 0.07}, "Si_atom_farthest_off_a_site": {"height_A": 0.79, "neighbours_A": {"B": [2.05]}, "next_atom_beyond_those_A": 2.55, "Voronoi_volume_A3": 17.5, "from_the_nearest_Si_site_A": 1.99}, "B_to_that_A": 2.05, "host_atoms_well_off_their_sites": 1, "levels": {"r²SCAN": {"highest_filled": {"eV": -0.27, "share_near_the_defect": 0.01}, "lowest_empty": {"eV": 0.78, "share_near_the_defect": 0.41}}}, "over_the_lowest_form_eV": {"r²SCAN": 0.31}}, {"form": "E", "B": {"height_A": 1.01, "neighbours_A": {"Si": [1.96, 1.98, 2.0, 2.01, 2.04]}, "next_atom_beyond_those_A": 3.36, "Voronoi_volume_A3": 12.3, "from_the_nearest_Si_site_A": 1.88}, "levels": {"r²SCAN": {"highest_filled": {"eV": -0.17, "share_near_the_defect": 0.23}, "lowest_empty": {"eV": 0.91, "share_near_the_defect": 0.32}}}, "over_the_lowest_form_eV": {"r²SCAN": 0.67}}, {"form": "F", "B": {"height_A": 2.13, "neighbours_A": {"Si": [1.88, 1.95, 1.96]}, "next_atom_beyond_those_A": 3.25, "Voronoi_volume_A3": 18.4, "from_the_nearest_Si_site_A": 1.12}, "host_atoms_well_off_their_sites": 1, "levels": {"r²SCAN": {"highest_filled": {"eV": -0.24, "share_near_the_defect": 0.0}, "lowest_empty": {"eV": 0.54, "share_near_the_defect": 0.41}}}, "over_the_lowest_form_eV": {"r²SCAN": 1.06}}, {"form": "G", "B": {"height_A": 1.82, "neighbours_A": {"Si": [1.96, 1.98, 2.06, 2.06]}, "next_atom_beyond_those_A": 3.35, "Voronoi_volume_A3": 16.0, "from_the_nearest_Si_site_A": 1.8}, "levels": {"r²SCAN": {"highest_filled": {"eV": -0.15, "share_near_the_defect": 0.3}, "lowest_empty": {"eV": 0.26, "share_near_the_defect": 0.33}}}, "over_the_lowest_form_eV": {"r²SCAN": 1.49}}], "main_hops": [{"hop": 1, "between_forms": ["C", "C"], "atoms_that_move_A": [["Si", 3.02]], "Si_at_the_top": {"height_A": 0.6, "neighbours_A": {"B": [2.11], "Si": [2.36, 2.37]}, "next_atom_beyond_those_A": 2.68, "Voronoi_volume_A3": 19.6, "moment_muB": -0.01}, "levels": {"r²SCAN": {"highest_filled": {"eV": -0.25, "share_near_the_defect": 0.06}, "lowest_empty": {"eV": 0.12, "share_near_the_defect": 0.64}}}, "top_over_its_two_ends_eV": {"r²SCAN": [0.98, 0.98]}, "top_over_the_lowest_form_eV": {"r²SCAN": 1.22}}, {"hop": 2, "between_forms": ["C", "one that isn't listed"], "atoms_that_move_A": [["B", 1.84], ["Si", 1.79], ["Si", 0.92]], "B_at_the_top": {"height_A": 0.01, "neighbours_A": {"Si": [1.85, 1.92, 2.08]}, "next_atom_beyond_those_A": 2.84, "Voronoi_volume_A3": 17.4}, "levels": {"r²SCAN": {"highest_filled": {"eV": -0.26, "share_near_the_defect": 0.03}, "lowest_empty": {"eV": 0.54, "share_near_the_defect": 0.56}}, "HSE06": {"highest_filled": {"eV": -0.26, "share_near_the_defect": 0.02}, "lowest_empty": {"eV": 0.9, "share_near_the_defect": 0.56}}}, "top_over_the_lowest_form_eV": {"r²SCAN": 1.29}}, {"hop": 3, "between_forms": ["E", "D"], "atoms_that_move_A": [["Si", 1.89], ["B", 1.89]], "B_at_the_top": {"height_A": 0.28, "neighbours_A": {"Si": [1.9, 1.94, 2.11, 2.41]}, "next_atom_beyond_those_A": 2.79, "Voronoi_volume_A3": 16.3}, "levels": {"r²SCAN": {"highest_filled": {"eV": -0.24, "share_near_the_defect": 0.26}, "lowest_empty": {"eV": 0.57, "share_near_the_defect": 0.58}}, "HSE06": {"highest_filled": {"eV": -0.24, "share_near_the_defect": 0.24}, "lowest_empty": {"eV": 0.93, "share_near_the_defect": 0.58}}}, "top_over_its_two_ends_eV": {"r²SCAN": [0.63, 0.99]}, "top_over_the_lowest_form_eV": {"r²SCAN": 1.3}}, {"hop": 4, "between_forms": ["C", "B"], "atoms_that_move_A": [["B", 2.49], ["Si", 1.94], ["Si", 1.93]], "B_at_the_top": {"height_A": 1.55, "neighbours_A": {"Si": [1.93, 1.93, 2.15]}, "next_atom_beyond_those_A": 2.57, "Voronoi_volume_A3": 17.3}, "levels": {"r²SCAN": {"highest_filled": {"eV": -0.26, "share_near_the_defect": 0.02}, "lowest_empty": {"eV": 0.52, "share_near_the_defect": 0.63}}}, "top_over_its_two_ends_eV": {"r²SCAN": [1.2, 1.2]}, "top_over_the_lowest_form_eV": {"r²SCAN": 1.44}}, {"hop": 5, "between_forms": ["one that isn't listed", "G"], "atoms_that_move_A": [["B", 0.82]], "B_at_the_top": {"height_A": 1.93, "neighbours_A": {"Si": [1.95, 1.97, 2.01, 2.3]}, "next_atom_beyond_those_A": 3.37, "Voronoi_volume_A3": 16.6}, "levels": {"r²SCAN": {"highest_filled": {"eV": -0.14, "share_near_the_defect": 0.29}, "lowest_empty": {"eV": 0.28, "share_near_the_defect": 0.38}}, "HSE06": {"highest_filled": {"eV": -0.13, "share_near_the_defect": 0.28}, "lowest_empty": {"eV": 0.6, "share_near_the_defect": 0.4}}}, "top_over_the_lowest_form_eV": {"r²SCAN": 1.53}}, {"hop": 6, "between_forms": ["F", "G"], "atoms_that_move_A": [["B", 0.9]], "B_at_the_top": {"height_A": 1.86, "neighbours_A": {"Si": [1.94, 1.95, 1.99, 2.42]}, "next_atom_beyond_those_A": 3.34, "Voronoi_volume_A3": 16.9}, "levels": {"r²SCAN": {"highest_filled": {"eV": -0.17, "share_near_the_defect": 0.27}, "lowest_empty": {"eV": 0.34, "share_near_the_defect": 0.4}}, "HSE06": {"highest_filled": {"eV": -0.17, "share_near_the_defect": 0.27}, "lowest_empty": {"eV": 0.68, "share_near_the_defect": 0.41}}}, "top_over_its_two_ends_eV": {"r²SCAN": [0.52, 0.09]}, "top_over_the_lowest_form_eV": {"r²SCAN": 1.58}}], "lowest_route_along_[1-10]": {"hops_in_a_repeat": 9, "repeat_A": {"[1-10]": 3.85, "[11-4]": 0.0}, "highest_hop": 3, "migration_barrier_eV": {"r²SCAN": 1.3, "HSE06": 1.47, "DD-PBE0": 1.43, "PBEsol": 1.7}}, "lowest_route_along_[11-4]": {"hops_in_a_repeat": 14, "repeat_A": {"[1-10]": 0.0, "[11-4]": 11.55}, "highest_hop": 6, "migration_barrier_eV": {"r²SCAN": 1.58, "HSE06": 1.81, "DD-PBE0": 1.72, "PBEsol": 1.81}}}], "result": {"in the perfect crystal": {"migration_barrier_eV": {"r²SCAN": 0.74, "HSE06": 0.76, "DD-PBE0": 0.82, "PBEsol": 1.13}}, "along [1-10]": {"migration_barrier_eV": {"r²SCAN": 1.3, "HSE06": 1.47, "DD-PBE0": 1.43, "PBEsol": 1.7}}, "along [11-4]": {"migration_barrier_eV": {"r²SCAN": 1.58, "HSE06": 1.81, "DD-PBE0": 1.72, "PBEsol": 1.81}}, "easiest_direction_less_the_perfect_crystal_eV": {"r²SCAN": 0.57, "HSE06": 0.71, "DD-PBE0": 0.6, "PBEsol": 0.57}, "agreement": "The methods agree on the sign. In r²SCAN, HSE06, DD-PBE0 and PBEsol the migration barrier is higher along the boundary. They span 0.14 eV, or 20% of the largest. A charged cell gives no segregation energy, so this doesn't say whether the boundary carries more or less than the crystal. A barrier can be higher only because the defect is bound.", "log10_rates": {"about": "The common logarithm of (kT/h) exp(−E/kT), per second, with that migration barrier as E. The prefactor is assumed, and entropies and correlation are left out, so it may be off by a few powers of ten. It's for a defect that is already there.", "at_400_C": {"easiest direction": {"r²SCAN": 3.4, "HSE06": 2.1, "DD-PBE0": 2.4, "PBEsol": 0.4, "spread": 3.0}, "perfect crystal": {"r²SCAN": 7.6, "HSE06": 7.5, "DD-PBE0": 7.0, "PBEsol": 4.7, "spread": 2.9}}, "at_1000_C": {"easiest direction": {"r²SCAN": 8.3, "HSE06": 7.6, "DD-PBE0": 7.8, "PBEsol": 6.7, "spread": 1.6}, "perfect crystal": {"r²SCAN": 10.5, "HSE06": 10.4, "DD-PBE0": 10.2, "PBEsol": 9.0, "spread": 1.5}}}}, "structures": {"of": "B as an interstitial, or on a site beside an interstitial Si atom, at the boundary, relaxed in r²SCAN", "cell_A": [[11.549, 0.0, 0.0], [0.0, 11.549, 0.0], [0.0, 0.0, 31.0026]], "boundary_at_z_A": 15.5, "symbols": "Si Si Si Si Si Si Si Si Si Si Si Si Si Si Si Si Si Si Si Si Si Si Si Si Si Si Si Si Si Si Si Si Si Si Si Si Si Si Si Si Si Si Si Si Si Si Si Si Si Si Si Si Si Si Si Si Si Si Si Si Si Si Si Si Si Si Si Si Si Si Si Si Si Si Si Si Si Si Si Si Si Si Si Si Si Si Si Si Si Si Si Si Si Si Si Si Si Si Si Si Si Si Si Si Si Si Si Si Si Si Si Si Si Si Si Si Si Si Si Si Si Si Si Si Si Si Si Si Si Si Si Si Si Si Si Si Si Si Si Si Si Si Si Si Si Si Si Si Si Si Si Si Si Si Si Si Si Si Si Si Si Si Si Si Si Si Si Si Si Si Si Si Si Si Si Si Si Si Si Si Si Si Si Si Si Si Si Si Si Si Si Si Si Si Si Si Si Si Si Si Si Si Si Si B", "lowest_form_A": [[2.89, 6.93, 0.26], [0.96, 5.62, 0.68], [0.96, 10.05, 1.24], [2.89, 8.79, 1.65], [2.89, 3.01, 29.35], [0.96, 4.27, 29.76], [0.96, 11.39, 30.32], [2.89, 1.16, 30.74], [6.74, 6.93, 0.26], [4.81, 5.62, 0.68], [4.81, 10.05, 1.24], [6.74, 8.79, 1.65], [6.74, 3.01, 29.35], [4.81, 4.27, 29.76], [4.81, 11.39, 30.32], [6.74, 1.16, 30.74], [10.59, 6.93, 0.26], [8.66, 5.62, 0.68], [8.66, 10.05, 1.24], [10.59, 8.79, 1.65], [10.59, 3.01, 29.35], [8.66, 4.27, 29.76], [8.66, 11.39, 30.32], [10.59, 1.16, 30.74], [2.89, 1.54, 2.1], [0.96, 0.33, 2.7], [0.96, 4.83, 2.91], [2.89, 3.54, 3.34], [2.89, 8.05, 3.89], [0.96, 6.74, 4.31], [0.96, 11.22, 4.92], [2.89, 9.94, 5.3], [2.89, 2.9, 5.65], [0.96, 1.64, 6.2], [0.96, 6.09, 6.59], [2.89, 4.8, 7.05], [2.89, 9.31, 7.55], [0.96, 8.03, 7.94], [0.96, 0.99, 8.48], [2.89, 11.24, 8.9], [2.89, 4.16, 9.34], [0.97, 2.89, 9.87], [0.97, 7.39, 10.19], [2.89, 6.13, 10.63], [2.89, 10.6, 11.18], [1.0, 9.27, 11.62], [0.98, 2.26, 12.17], [2.89, 0.94, 12.6], [2.89, 5.59, 12.9], [0.98, 4.28, 13.39], [1.09, 8.39, 13.84], [2.89, 8.55, 15.7], [2.89, 0.14, 14.83], [0.96, 10.34, 15.24], [0.94, 4.62, 15.74], [2.89, 5.95, 16.03], [2.89, 1.49, 16.74], [0.97, 2.77, 17.14], [0.94, 10.02, 17.61], [2.89, 11.22, 18.2], [2.89, 6.73, 18.33], [0.96, 8.01, 18.83], [0.96, 3.5, 19.39], [2.89, 4.81, 19.77], [2.89, 0.33, 20.42], [0.97, 1.62, 20.8], [0.97, 8.66, 21.14], [2.89, 9.92, 21.7], [2.89, 5.47, 22.06], [0.96, 6.75, 22.52], [0.96, 2.25, 23.05], [2.89, 3.54, 23.43], [2.89, 10.57, 23.98], [0.96, 0.32, 24.41], [0.96, 7.4, 24.8], [2.89, 8.66, 25.37], [2.89, 4.16, 25.69], [0.96, 5.44, 26.08], [0.96, 0.97, 26.69], [2.89, 2.27, 27.1], [2.89, 9.32, 27.67], [0.96, 10.61, 28.09], [0.96, 6.1, 28.3], [2.89, 7.31, 28.91], [6.74, 1.53, 2.1], [4.81, 0.33, 2.7], [4.81, 4.83, 2.91], [6.74, 3.54, 3.34], [6.74, 8.05, 3.9], [4.81, 6.74, 4.31], [4.81, 11.22, 4.92], [6.74, 9.94, 5.3], [6.74, 2.88, 5.64], [4.81, 1.64, 6.2], [4.81, 6.09, 6.59], [6.74, 4.79, 7.03], [6.74, 9.31, 7.55], [4.81, 8.03, 7.94], [4.82, 0.99, 8.48], [6.73, 11.22, 8.93], [6.74, 4.15, 9.31], [4.81, 2.89, 9.87], [4.81, 7.39, 10.19], [6.74, 6.12, 10.58], [6.72, 10.57, 11.22], [4.78, 9.27, 11.62], [4.8, 2.26, 12.17], [6.73, 0.96, 12.59], [6.74, 5.45, 12.79], [4.8, 4.28, 13.39], [4.69, 8.39, 13.84], [6.72, 7.26, 14.27], [6.75, 0.13, 14.79], [4.82, 10.34, 15.24], [4.83, 4.62, 15.74], [6.75, 5.92, 16.2], [6.72, 1.49, 16.72], [4.8, 2.77, 17.14], [4.83, 10.02, 17.61], [6.75, 11.24, 18.2], [6.74, 6.72, 18.41], [4.81, 8.01, 18.83], [4.81, 3.5, 19.39], [6.74, 4.8, 19.81], [6.74, 0.34, 20.42], [4.81, 1.62, 20.8], [4.81, 8.66, 21.14], [6.74, 9.92, 21.69], [6.74, 5.46, 22.08], [4.81, 6.75, 22.52], [4.81, 2.25, 23.05], [6.74, 3.53, 23.45], [6.74, 10.57, 23.98], [4.81, 0.32, 24.41], [4.81, 7.4, 24.8], [6.74, 8.66, 25.36], [6.74, 4.16, 25.7], [4.81, 5.44, 26.08], [4.81, 0.97, 26.69], [6.74, 2.27, 27.11], [6.74, 9.32, 27.67], [4.81, 10.61, 28.09], [4.81, 6.1, 28.3], [6.74, 7.31, 28.91], [10.59, 1.53, 2.1], [8.66, 0.33, 2.7], [8.66, 4.84, 2.91], [10.58, 3.54, 3.34], [10.59, 8.05, 3.9], [8.66, 6.74, 4.31], [8.66, 11.22, 4.92], [10.59, 9.94, 5.3], [10.58, 2.88, 5.64], [8.66, 1.62, 6.21], [8.66, 6.09, 6.59], [10.59, 4.79, 7.03], [10.59, 9.31, 7.55], [8.66, 8.03, 7.94], [8.66, 0.97, 8.5], [10.6, 11.22, 8.93], [10.59, 4.15, 9.31], [8.66, 2.89, 9.86], [8.66, 7.4, 10.19], [10.58, 6.12, 10.58], [10.6, 10.58, 11.22], [8.66, 9.28, 11.62], [8.66, 2.24, 12.16], [10.6, 0.96, 12.59], [10.58, 5.45, 12.79], [8.66, 4.24, 13.4], [8.66, 8.54, 13.85], [10.6, 7.26, 14.27], [10.58, 0.13, 14.79], [8.66, 10.38, 15.24], [8.66, 4.61, 15.76], [10.58, 5.92, 16.2], [10.6, 1.49, 16.72], [8.66, 2.74, 17.13], [8.66, 10.02, 17.6], [10.58, 11.24, 18.2], [10.58, 6.72, 18.41], [8.66, 8.02, 18.84], [8.66, 3.49, 19.38], [10.58, 4.8, 19.81], [10.59, 0.34, 20.42], [8.66, 1.62, 20.81], [8.66, 8.66, 21.14], [10.59, 9.92, 21.69], [10.58, 5.46, 22.08], [8.66, 6.76, 22.52], [8.66, 2.25, 23.06], [10.59, 3.53, 23.45], [10.59, 10.57, 23.98], [8.66, 0.31, 24.41], [8.66, 7.41, 24.8], [10.59, 8.66, 25.36], [10.59, 4.16, 25.7], [8.66, 5.44, 26.08], [8.66, 0.97, 26.69], [10.59, 2.27, 27.11], [10.59, 9.32, 27.67], [8.66, 10.61, 28.1], [8.66, 6.1, 28.3], [10.59, 7.31, 28.91], [2.89, 7.2, 14.19]], "top_of_the_easiest_route_A": [[2.89, 6.93, 0.26], [0.96, 5.62, 0.68], [0.96, 10.05, 1.24], [2.89, 8.79, 1.65], [2.89, 3.01, 29.35], [0.96, 4.27, 29.76], [0.96, 11.39, 30.32], [2.89, 1.16, 30.74], [6.74, 6.93, 0.26], [4.81, 5.62, 0.68], [4.81, 10.05, 1.24], [6.74, 8.79, 1.65], [6.74, 3.01, 29.35], [4.81, 4.27, 29.76], [4.81, 11.39, 30.32], [6.74, 1.16, 30.74], [10.59, 6.93, 0.26], [8.66, 5.62, 0.68], [8.66, 10.05, 1.24], [10.59, 8.79, 1.65], [10.59, 3.01, 29.35], [8.66, 4.27, 29.76], [8.66, 11.39, 30.32], [10.59, 1.16, 30.74], [2.89, 1.53, 2.09], [0.97, 0.33, 2.69], [0.97, 4.83, 2.9], [2.89, 3.54, 3.32], [2.89, 8.04, 3.89], [0.97, 6.74, 4.31], [0.97, 11.2, 4.9], [2.89, 9.93, 5.3], [2.9, 2.88, 5.62], [0.97, 1.62, 6.17], [0.98, 6.08, 6.58], [2.9, 4.78, 7.01], [2.9, 9.29, 7.54], [0.97, 8.01, 7.95], [0.97, 0.96, 8.43], [2.9, 11.22, 8.9], [2.91, 4.13, 9.28], [0.98, 2.86, 9.81], [0.99, 7.38, 10.2], [2.92, 6.1, 10.54], [2.92, 10.56, 11.16], [0.98, 9.28, 11.59], [1.01, 2.13, 12.06], [2.93, 0.89, 12.58], [2.93, 5.46, 12.75], [1.1, 4.09, 13.29], [1.02, 8.56, 13.84], [2.91, 7.27, 14.23], [2.9, 0.16, 14.82], [0.97, 10.41, 15.25], [1.29, 4.45, 15.58], [2.96, 5.96, 16.17], [2.89, 1.49, 16.75], [0.96, 2.77, 17.14], [0.95, 10.04, 17.6], [2.89, 11.22, 18.21], [2.87, 6.72, 18.4], [0.96, 8.03, 18.83], [0.95, 3.52, 19.39], [2.88, 4.81, 19.81], [2.88, 0.34, 20.42], [0.95, 1.63, 20.8], [0.94, 8.67, 21.14], [2.87, 9.93, 21.71], [2.88, 5.47, 22.09], [0.95, 6.77, 22.53], [0.95, 2.26, 23.05], [2.88, 3.54, 23.45], [2.87, 10.57, 23.99], [0.95, 0.33, 24.42], [0.95, 7.41, 24.81], [2.88, 8.67, 25.37], [2.88, 4.17, 25.7], [0.95, 5.45, 26.09], [0.96, 0.97, 26.69], [2.88, 2.28, 27.11], [2.88, 9.32, 27.68], [0.96, 10.61, 28.1], [0.96, 6.1, 28.31], [2.88, 7.31, 28.91], [6.74, 1.53, 2.1], [4.82, 0.32, 2.7], [4.82, 4.83, 2.9], [6.74, 3.54, 3.33], [6.75, 8.04, 3.89], [4.82, 6.74, 4.3], [4.82, 11.2, 4.92], [6.76, 9.93, 5.3], [6.75, 2.88, 5.62], [4.82, 1.62, 6.18], [4.83, 6.08, 6.57], [6.75, 4.78, 7.01], [6.76, 9.29, 7.55], [4.83, 8.02, 7.92], [4.83, 0.97, 8.46], [6.75, 11.23, 8.9], [6.75, 4.13, 9.29], [4.83, 2.87, 9.85], [4.84, 7.38, 10.16], [6.75, 6.09, 10.56], [6.74, 10.58, 11.17], [4.84, 9.26, 11.58], [4.83, 2.22, 12.16], [6.75, 0.92, 12.59], [6.73, 5.44, 12.78], [4.82, 4.23, 13.4], [4.82, 8.54, 13.82], [6.72, 7.25, 14.25], [6.75, 0.13, 14.81], [4.82, 10.38, 15.24], [4.79, 4.6, 15.75], [6.63, 5.94, 16.2], [6.74, 1.5, 16.73], [4.81, 2.76, 17.15], [4.81, 10.02, 17.6], [6.74, 11.23, 18.2], [6.72, 6.73, 18.43], [4.79, 8.02, 18.84], [4.8, 3.51, 19.4], [6.72, 4.82, 19.82], [6.72, 0.34, 20.42], [4.8, 1.62, 20.81], [4.79, 8.67, 21.15], [6.7, 9.94, 21.73], [6.72, 5.47, 22.1], [4.8, 6.77, 22.53], [4.8, 2.25, 23.06], [6.72, 3.54, 23.46], [6.71, 10.58, 24.0], [4.79, 0.33, 24.43], [4.8, 7.41, 24.81], [6.72, 8.67, 25.38], [6.73, 4.17, 25.7], [4.8, 5.45, 26.09], [4.8, 0.98, 26.7], [6.73, 2.27, 27.11], [6.73, 9.32, 27.68], [4.81, 10.61, 28.1], [4.81, 6.1, 28.31], [6.73, 7.31, 28.91], [10.59, 1.53, 2.1], [8.67, 0.33, 2.7], [8.67, 4.83, 2.9], [10.59, 3.54, 3.34], [10.59, 8.04, 3.89], [8.67, 6.74, 4.31], [8.67, 11.21, 4.91], [10.6, 9.93, 5.3], [10.6, 2.89, 5.65], [8.67, 1.63, 6.19], [8.67, 6.08, 6.58], [10.6, 4.79, 7.05], [10.6, 9.29, 7.54], [8.69, 8.0, 7.95], [8.68, 0.98, 8.47], [10.6, 11.22, 8.9], [10.6, 4.14, 9.35], [8.67, 2.88, 9.86], [8.69, 7.36, 10.21], [10.63, 6.1, 10.67], [10.59, 10.57, 11.17], [8.67, 9.27, 11.58], [8.67, 2.21, 12.16], [10.6, 0.92, 12.58], [10.65, 5.31, 12.91], [8.63, 4.22, 13.4], [8.63, 8.52, 13.82], [10.62, 7.34, 14.26], [10.59, 0.15, 14.81], [8.68, 10.36, 15.25], [8.46, 4.6, 15.74], [9.95, 6.31, 16.34], [10.58, 1.52, 16.72], [8.67, 2.78, 17.17], [8.66, 10.02, 17.61], [10.58, 11.25, 18.2], [10.53, 6.78, 18.54], [8.61, 8.06, 18.92], [8.64, 3.51, 19.41], [10.57, 4.8, 19.84], [10.58, 0.35, 20.42], [8.65, 1.62, 20.82], [8.62, 8.7, 21.2], [10.57, 9.93, 21.7], [10.57, 5.47, 22.11], [8.64, 6.77, 22.54], [8.65, 2.26, 23.06], [10.58, 3.54, 23.46], [10.58, 10.58, 23.98], [8.65, 0.32, 24.42], [8.65, 7.41, 24.82], [10.58, 8.67, 25.37], [10.58, 4.17, 25.7], [8.65, 5.45, 26.09], [8.65, 0.97, 26.7], [10.58, 2.27, 27.11], [10.58, 9.32, 27.67], [8.66, 10.61, 28.1], [8.66, 6.1, 28.31], [10.58, 7.31, 28.91], [-0.24, 5.58, 15.22]]}, "run_times": ["search for forms and paths on the learned potential PET-MAD (205 atoms): 3,836 s on 16 vCPUs (AMD EPYC).", "r²SCAN relaxations of forms, paths and saddles in the DFT code, 73 runs (205 atoms): 15 to 184 s each on one H100.", "search for forms and paths on the learned potential PET-MAD, 22 runs (205 to 217 atoms): 5 to 6,831 s each on 8 vCPUs (AMD EPYC, Intel Xeon).", "r²SCAN single point, with a search for lower electronic states, in the DFT code, 19 runs (204 to 217 atoms): 214 to 2,652 s each on 8 vCPUs (AMD EPYC, AMD EPYC 9755).", "HSE06 stresses of the perfect crystal, for its lattice, in the DFT code (2 atoms): 7 s on 16 vCPUs (AMD EPYC).", "HSE06 single point, with a search for lower electronic states, in the DFT code, 9 runs (204 to 217 atoms): 24 to 32 s each on one H100.", "r²SCAN electronic permittivity of the perfect crystal (2 atoms): 3 s on 16 vCPUs (AMD EPYC).", "DD-PBE0 stresses of the perfect crystal, for its lattice, in the DFT code (2 atoms): 12 s on 16 vCPUs (AMD EPYC).", "DD-PBE0 single point, with a search for lower electronic states, in the DFT code, 8 runs (204 to 217 atoms): 24 to 33 s each on one H100.", "PBEsol stresses of the perfect crystal, for its lattice, in the DFT code (2 atoms): 3 s on 16 vCPUs (AMD EPYC).", "PBEsol single point, with a search for lower electronic states, in the DFT code, 9 runs (204 to 217 atoms): 182 to 531 s each on 8 vCPUs (AMD EPYC, AMD EPYC 9755).", "r²SCAN band edges of the perfect crystal (2 atoms): 3 s on 16 vCPUs (AMD EPYC).", "HSE06 band edges of the perfect crystal (2 atoms): 5 s on 16 vCPUs (AMD EPYC).", "DD-PBE0 band edges of the perfect crystal (2 atoms): 5 s on 16 vCPUs (AMD EPYC).", "PBEsol band edges of the perfect crystal (2 atoms): 3 s on 16 vCPUs (AMD EPYC).", "r²SCAN relaxations of forms, paths and saddles in the DFT code, 28 runs (217 atoms): 91 to 1,966 s each on 8 vCPUs (AMD EPYC, AMD EPYC 9755, Intel Xeon).", "DD-PBE0 single point, with a search for lower electronic states, in the DFT code (216 atoms): 28 s on one H200."]}